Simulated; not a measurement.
{"formula": "Cs2RbFeCl6", "space_group": "Fm-3m", "property": "refractive index and optical absorption", "method": {"name": "r²SCAN+U+rVV10 by independent particles, moved to HSE06's gap, without excitons, local fields, phonons or spin–orbit coupling", "program": "dft", "known_error": "We have no test on magnets, and in our tests on 54 other crystals with direct gaps over 1.2 eV, it missed the refractive index measured below the gap by 3% on average."}, "notes": ["In a magnet one shift for all transitions is crude, and those within an ion's own shell, which colour many such crystals, are missing.", "The onsets share the error of HSE06's gap. In our tests on 44 magnetic insulators of 3d metals, HSE06 missed the measured gap, mostly an edge of absorption, by 0.7 eV on average, and was usually too wide.", "The remaining notes are on the crystal's structure and ground state.", "In our tests on five chlorides and bromides, the gap in r²SCAN with a U was up to 1.5 eV too narrow.", "r²SCAN+U+rVV10 can choose the wrong magnetic order, or give one to a crystal that really has none."], "caution": "Some of these results are doubtful; see the notes after them.", "values": {"refractive_index_at_long_wavelengths": 1.72, "electronic_permittivity": 2.97, "refractive_index_at_589_nm": 1.77, "abbe_number": 17, "onset_of_direct_absorption_at_1_per_μm_eV": 3.57, "onset_above_band_gap_eV": 0.16, "onset_of_direct_absorption_at_10_per_μm_eV": 3.75, "direct_absorption_at_589_nm_per_μm": 0, "efficiency_of_an_ideal_solar_cell_0.5_μm_thick_by_direct_absorption_percent": 1.1}, "structure": {"cell": {"a": 10.841}, "sites": [["Cs", "8c", 0.25, 0.25, 0.25], ["Rb", "4a", 0, 0, 0], ["Fe", "4b", 0.5, 0.5, 0.5], ["Cl", "24e", 0.2799, 0, 0]], "relaxed_in": "r²SCAN+U+rVV10 (U = 2.5 eV on Fe)", "starting_structure": "a calculated one from the Open Quantum Materials Database"}, "ground_state": {"method": "r²SCAN+U+rVV10", "program": "dft", "energy_above_hull_meV_per_atom": 24, "magnetic_order": "antiferromagnetic"}, "notes_on_the_results": {"notes": ["Every transition is moved up by 0.78 eV, which makes the least direct gap 3.42 eV, as in HSE06. That is also its band gap, to within 0.02 eV.", "The transition across r²SCAN+U+rVV10's least direct gap is forbidden or nearly so: its Kane energy 2|p|²/m is under 0.01 eV. The first transition at that point whose mean Kane energy is 1 eV or more lies 0.66 eV higher.", "The polarisations' onsets lie close together: their spread, from where one reaches 1 per μm to where all do, is 0.05 eV.", "Up to 10 eV, the mean ε₂, smoothed by 0.1 eV, has peaks of 3.7 at 4.1 eV, 4.0 at 5.8 eV and 4.1 at 8.9 eV.", "The order of its spins splits polarisations that the given structure makes alike, so the spread of the onsets is unsure, and the birefringence may owe something to that order."]}, "run_times": {"this_property": ["HSE06 single point with band energies (20 atoms, 16 k-points, bands at 2 k-points, spin-polarised): 52 s on 16 vCPUs (Intel Xeon).", "r²SCAN+U+rVV10 single point with independent-particle optics (20 atoms, 64 k-points, 205 bands, k·p interpolation between the k-points, spin-polarised): 49 s on 16 vCPUs (Intel Xeon).", "r²SCAN+U+rVV10 single point with independent-particle optics (20 atoms, 64 k-points, 1 k-point for the optics, 56 empty bands, spin-polarised): 39 s on 16 vCPUs (Intel Xeon).", "Together these used 37 vCPU-minutes."]}}